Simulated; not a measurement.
{"series": "Core levels after adsorption of aniline on metals with adsorbed O", "what_changes": "the metal, with its usual cover of O", "about": "These values are gathered from the members' own records, and the series may have further members that aren't given here. A pair of members is compared in the methods that have both. The methods disagree on it if two put it in opposite orders, each by more than any stated margin, and it's otherwise too close to tell if one is within that margin. Signs are counted likewise. A percentage is null where the mean size is within the margin. Agreement between methods doesn't show that they're right.", "quantities": [{"quantity": "N 1s binding energy from the Fermi level, in eV", "methods_and_checks": ["Plane-wave PAW DFT in VASP 6.6.1, as the difference of total energies with and without a core hole, corrected on a surface for the hole's periodic images. Each functional takes the same structure, which r²SCAN+rVV10 in our DFT code relaxed, mostly from a learned potential's proposal. Each element's binding energies are tied to one measured line, so the functionals' agreement on their size shows little, and it's their changes between members that test them. The runs have a frozen core, and on our test molecules r²SCAN's 2p shifts of Al, Si, P and S were on average 6 to 7% larger than all-electron PySCF's, by up to 0.6 eV, and some metals' were off by as large a share or more. A small shift whose initial- and final-state parts nearly cancel can be off by a larger one. A member with unlike atoms of an element gives the sort that its note names. Unless the quantity names an element, that atom can be of another element from one member to the next, as the one that binds comes first. Outside metals each face has its own zero, its vacuum level, so a change of binding energy between faces includes that of their potentials, and spectra wouldn't show it as it stands. Members can differ in their site and coverage, and their own records have the known errors."], "members": [{"member": "Mo(110), with half a layer of O in threefold hollows (2×1)", "note": "1s of N in aniline, bonded to 2 H and C, and to Mo of the surface; its sort is unchecked against measurements", "r²SCAN": 400.21, "RPBE": 400.2, "PBEsol": 400.18}, {"member": "Ru(0001), with a quarter layer of O in hcp hollows (2×2)", "note": "1s of N in aniline, bonded to 2 H and C, and to Ru of the surface; its sort is unchecked against measurements", "r²SCAN": 399.94, "RPBE": 399.96, "PBEsol": 399.94}, {"member": "Ir(111), with a quarter layer of O in fcc hollows (2×2)", "note": "1s of N in aniline, bonded to 2 H and C, and to Ir of the surface; its sort is unchecked against measurements", "r²SCAN": 400.31, "RPBE": 400.34, "PBEsol": 400.36}], "agreement": {"margin": 0.1, "all methods": {"on_each_member's_sign": {"agree": 3, "disagree": 0}, "on_each_pair's_order": {"agree": 2, "disagree": 0, "too_close_to_tell": 1}}, "RPBE against r²SCAN": {"on_each_member's_sign": {"agree": 3, "disagree": 0}, "on_each_pair's_order": {"agree": 2, "disagree": 0, "too_close_to_tell": 1}, "mean_difference": 0.0133, "mean_absolute_difference_as_percent_of_the_mean_size": 0.0, "mean_absolute_difference_in_changes_between_members_as_percent_of_their_mean_size": 10.8}, "PBEsol against r²SCAN": {"on_each_member's_sign": {"agree": 3, "disagree": 0}, "on_each_pair's_order": {"agree": 2, "disagree": 0, "too_close_to_tell": 1}, "mean_difference": 0.00667, "mean_absolute_difference_as_percent_of_the_mean_size": 0.0, "mean_absolute_difference_in_changes_between_members_as_percent_of_their_mean_size": 21.6}}}, {"quantity": "shift from free aniline's N bonded to 2 H and C, in eV", "methods_and_checks": ["Plane-wave PAW DFT in VASP 6.6.1, as the difference of total energies with and without a core hole, corrected on a surface for the hole's periodic images. Each functional takes the same structure, which r²SCAN+rVV10 in our DFT code relaxed, mostly from a learned potential's proposal. Each element's binding energies are tied to one measured line, so the functionals' agreement on their size shows little, and it's their changes between members that test them. The runs have a frozen core, and on our test molecules r²SCAN's 2p shifts of Al, Si, P and S were on average 6 to 7% larger than all-electron PySCF's, by up to 0.6 eV, and some metals' were off by as large a share or more. A small shift whose initial- and final-state parts nearly cancel can be off by a larger one. A member with unlike atoms of an element gives the sort that its note names. Unless the quantity names an element, that atom can be of another element from one member to the next, as the one that binds comes first. Outside metals each face has its own zero, its vacuum level, so a change of binding energy between faces includes that of their potentials, and spectra wouldn't show it as it stands. Members can differ in their site and coverage, and their own records have the known errors."], "members": [{"member": "Mo(110), with half a layer of O in threefold hollows (2×1)", "note": "1s of N in aniline, bonded to 2 H and C, and to Mo of the surface; counted from free aniline's N bonded to 2 H and C; its sort is unchecked against measurements", "r²SCAN": 0.02, "RPBE": -0.1, "PBEsol": 0.02}, {"member": "Ru(0001), with a quarter layer of O in hcp hollows (2×2)", "note": "1s of N in aniline, bonded to 2 H and C, and to Ru of the surface; counted from free aniline's N bonded to 2 H and C; its sort is unchecked against measurements", "r²SCAN": -0.13, "RPBE": -0.22, "PBEsol": -0.07}, {"member": "Ir(111), with a quarter layer of O in fcc hollows (2×2)", "note": "1s of N in aniline, bonded to 2 H and C, and to Ir of the surface; counted from free aniline's N bonded to 2 H and C; its sort is unchecked against measurements", "r²SCAN": 0.74, "RPBE": 0.6, "PBEsol": 0.79}], "agreement": {"margin": 0.1, "all methods": {"on_each_member's_sign": {"agree": 1, "disagree": 0, "too_close_to_tell": 2}, "on_each_pair's_order": {"agree": 2, "disagree": 0, "too_close_to_tell": 1}}, "RPBE against r²SCAN": {"on_each_member's_sign": {"agree": 2, "disagree": 0, "too_close_to_tell": 1}, "on_each_pair's_order": {"agree": 3, "disagree": 0}, "mean_difference": -0.117, "mean_absolute_difference_as_percent_of_the_mean_size": 39.3, "mean_absolute_difference_in_changes_between_members_as_percent_of_their_mean_size": 5.7}, "PBEsol against r²SCAN": {"on_each_member's_sign": {"agree": 1, "disagree": 0, "too_close_to_tell": 2}, "on_each_pair's_order": {"agree": 2, "disagree": 0, "too_close_to_tell": 1}, "mean_difference": 0.0367, "mean_absolute_difference_as_percent_of_the_mean_size": 12.4, "mean_absolute_difference_in_changes_between_members_as_percent_of_their_mean_size": 6.9}}}, {"quantity": "C 1s binding energy from the Fermi level, in eV", "methods_and_checks": ["Plane-wave PAW DFT in VASP 6.6.1, as the difference of total energies with and without a core hole, corrected on a surface for the hole's periodic images. Each functional takes the same structure, which r²SCAN+rVV10 in our DFT code relaxed, mostly from a learned potential's proposal. Each element's binding energies are tied to one measured line, so the functionals' agreement on their size shows little, and it's their changes between members that test them. The runs have a frozen core, and on our test molecules r²SCAN's 2p shifts of Al, Si, P and S were on average 6 to 7% larger than all-electron PySCF's, by up to 0.6 eV, and some metals' were off by as large a share or more. A small shift whose initial- and final-state parts nearly cancel can be off by a larger one. A member with unlike atoms of an element gives the sort that its note names. Unless the quantity names an element, that atom can be of another element from one member to the next, as the one that binds comes first. Outside metals each face has its own zero, its vacuum level, so a change of binding energy between faces includes that of their potentials, and spectra wouldn't show it as it stands. Members can differ in their site and coverage, and their own records have the known errors."], "members": [{"member": "Mo(110), with half a layer of O in threefold hollows (2×1)", "note": "1s of C in aniline, bonded to 2 C and N; its sort is unchecked against measurements", "r²SCAN": 285.61, "RPBE": 285.53, "PBEsol": 285.61}, {"member": "Ru(0001), with a quarter layer of O in hcp hollows (2×2)", "note": "1s of C in aniline, bonded to 2 C and N; its sort is unchecked against measurements", "r²SCAN": 285.43, "RPBE": 285.37, "PBEsol": 285.42}, {"member": "Ir(111), with a quarter layer of O in fcc hollows (2×2)", "note": "1s of C in aniline, bonded to H and 2 C, and to Ir of the surface; its sort is unchecked against measurements", "r²SCAN": 284.31, "RPBE": 284.38, "PBEsol": 284.47}]}, {"quantity": "shift from free aniline's C bonded to N and 2 C, in eV", "methods_and_checks": ["Plane-wave PAW DFT in VASP 6.6.1, as the difference of total energies with and without a core hole, corrected on a surface for the hole's periodic images. Each functional takes the same structure, which r²SCAN+rVV10 in our DFT code relaxed, mostly from a learned potential's proposal. Each element's binding energies are tied to one measured line, so the functionals' agreement on their size shows little, and it's their changes between members that test them. The runs have a frozen core, and on our test molecules r²SCAN's 2p shifts of Al, Si, P and S were on average 6 to 7% larger than all-electron PySCF's, by up to 0.6 eV, and some metals' were off by as large a share or more. A small shift whose initial- and final-state parts nearly cancel can be off by a larger one. A member with unlike atoms of an element gives the sort that its note names. Unless the quantity names an element, that atom can be of another element from one member to the next, as the one that binds comes first. Outside metals each face has its own zero, its vacuum level, so a change of binding energy between faces includes that of their potentials, and spectra wouldn't show it as it stands. Members can differ in their site and coverage, and their own records have the known errors."], "members": [{"member": "Mo(110), with half a layer of O in threefold hollows (2×1)", "note": "1s of C in aniline, bonded to 2 C and N; counted from free aniline's C bonded to N and 2 C; its sort is unchecked against measurements", "r²SCAN": -0.63, "RPBE": -0.76, "PBEsol": -0.64}, {"member": "Ru(0001), with a quarter layer of O in hcp hollows (2×2)", "note": "1s of C in aniline, bonded to 2 C and N; counted from free aniline's C bonded to N and 2 C; its sort is unchecked against measurements", "r²SCAN": -0.69, "RPBE": -0.8, "PBEsol": -0.68}, {"member": "Ir(111), with a quarter layer of O in fcc hollows (2×2)", "note": "1s of C in aniline, bonded to 2 C and N, and to Ir of the surface; counted from free aniline's C bonded to N and 2 C; its sort is unchecked against measurements", "r²SCAN": 0.11, "RPBE": 0.0, "PBEsol": 0.18}], "agreement": {"margin": 0.1, "all methods": {"on_each_member's_sign": {"agree": 2, "disagree": 0, "too_close_to_tell": 1}, "on_each_pair's_order": {"agree": 2, "disagree": 0, "too_close_to_tell": 1}}, "RPBE against r²SCAN": {"on_each_member's_sign": {"agree": 2, "disagree": 0, "too_close_to_tell": 1}, "on_each_pair's_order": {"agree": 2, "disagree": 0, "too_close_to_tell": 1}, "mean_difference": -0.117, "mean_absolute_difference_as_percent_of_the_mean_size": 24.5, "mean_absolute_difference_in_changes_between_members_as_percent_of_their_mean_size": 2.5}, "PBEsol against r²SCAN": {"on_each_member's_sign": {"agree": 3, "disagree": 0}, "on_each_pair's_order": {"agree": 2, "disagree": 0, "too_close_to_tell": 1}, "mean_difference": 0.0233, "mean_absolute_difference_as_percent_of_the_mean_size": 6.3, "mean_absolute_difference_in_changes_between_members_as_percent_of_their_mean_size": 10.0}}}, {"quantity": "shift from free aniline's C bonded to H and 2 C, in eV", "methods_and_checks": ["Plane-wave PAW DFT in VASP 6.6.1, as the difference of total energies with and without a core hole, corrected on a surface for the hole's periodic images. Each functional takes the same structure, which r²SCAN+rVV10 in our DFT code relaxed, mostly from a learned potential's proposal. Each element's binding energies are tied to one measured line, so the functionals' agreement on their size shows little, and it's their changes between members that test them. The runs have a frozen core, and on our test molecules r²SCAN's 2p shifts of Al, Si, P and S were on average 6 to 7% larger than all-electron PySCF's, by up to 0.6 eV, and some metals' were off by as large a share or more. A small shift whose initial- and final-state parts nearly cancel can be off by a larger one. A member with unlike atoms of an element gives the sort that its note names. Unless the quantity names an element, that atom can be of another element from one member to the next, as the one that binds comes first. Outside metals each face has its own zero, its vacuum level, so a change of binding energy between faces includes that of their potentials, and spectra wouldn't show it as it stands. Members can differ in their site and coverage, and their own records have the known errors."], "members": [{"member": "Mo(110), with half a layer of O in threefold hollows (2×1)", "note": "1s of C in aniline, bonded to H and 2 C; counted from free aniline's C bonded to H and 2 C (the one at 290.07 eV in r²SCAN, 1.39 and 1.39 Å from its heavy neighbours); its sort is unchecked against measurements. Of its like atoms that share a line, only the one with the hole gives the shift. They differ in the gas, so a step to another member can include a change of atom.", "r²SCAN": -0.55, "RPBE": -0.67, "PBEsol": -0.56}, {"member": "Ru(0001), with a quarter layer of O in hcp hollows (2×2)", "note": "1s of C in aniline, bonded to H and 2 C; counted from free aniline's C bonded to H and 2 C (the one at 290.08 eV in r²SCAN, 1.39 and 1.39 Å from its heavy neighbours); its sort is unchecked against measurements. Of its like atoms that share a line, only the one with the hole gives the shift. They differ in the gas, so a step to another member can include a change of atom.", "r²SCAN": -0.53, "RPBE": -0.63, "PBEsol": -0.52}, {"member": "Ir(111), with a quarter layer of O in fcc hollows (2×2)", "note": "1s of C in aniline, bonded to H and 2 C, and to Ir of the surface; counted from free aniline's C bonded to H and 2 C (the mean of 4 such atoms, at 289.87 eV in r²SCAN, which lie from 289.69 to 290.07); its sort is unchecked against measurements", "r²SCAN": 0.15, "RPBE": 0.07, "PBEsol": 0.25}], "agreement": {"margin": 0.1, "all methods": {"on_each_member's_sign": {"agree": 2, "disagree": 0, "too_close_to_tell": 1}, "on_each_pair's_order": {"agree": 2, "disagree": 0, "too_close_to_tell": 1}}, "RPBE against r²SCAN": {"on_each_member's_sign": {"agree": 2, "disagree": 0, "too_close_to_tell": 1}, "on_each_pair's_order": {"agree": 2, "disagree": 0, "too_close_to_tell": 1}, "mean_difference": -0.1, "mean_absolute_difference_as_percent_of_the_mean_size": 24.4, "mean_absolute_difference_in_changes_between_members_as_percent_of_their_mean_size": 5.7}, "PBEsol against r²SCAN": {"on_each_member's_sign": {"agree": 3, "disagree": 0}, "on_each_pair's_order": {"agree": 2, "disagree": 0, "too_close_to_tell": 1}, "mean_difference": 0.0333, "mean_absolute_difference_as_percent_of_the_mean_size": 9.8, "mean_absolute_difference_in_changes_between_members_as_percent_of_their_mean_size": 15.7}}}, {"quantity": "shift from the substrate's own line, of a surface atom that the species has changed, in eV", "methods_and_checks": ["Plane-wave PAW DFT in VASP 6.6.1, as the difference of total energies with and without a core hole, corrected on a surface for the hole's periodic images. Each functional takes the same structure, which r²SCAN+rVV10 in our DFT code relaxed, mostly from a learned potential's proposal. Each element's binding energies are tied to one measured line, so the functionals' agreement on their size shows little, and it's their changes between members that test them. The runs have a frozen core, and on our test molecules r²SCAN's 2p shifts of Al, Si, P and S were on average 6 to 7% larger than all-electron PySCF's, by up to 0.6 eV, and some metals' were off by as large a share or more. A small shift whose initial- and final-state parts nearly cancel can be off by a larger one. A member with unlike atoms of an element gives the sort that its note names. Unless the quantity names an element, that atom can be of another element from one member to the next, as the one that binds comes first. Outside metals each face has its own zero, its vacuum level, so a change of binding energy between faces includes that of their potentials, and spectra wouldn't show it as it stands. Members can differ in their site and coverage, and their own records have the known errors."], "members": [{"member": "Mo(110), with half a layer of O in threefold hollows (2×1)", "note": "3d5/2 of surface Mo bonded to O and 10 Mo, and to N of the species; its sort is unchecked against measurements", "r²SCAN": 0.22, "RPBE": 0.17, "PBEsol": 0.18}, {"member": "Ru(0001), with a quarter layer of O in hcp hollows (2×2)", "note": "3d5/2 of surface Ru bonded to 9 Ru, and to N of the species; its sort is unchecked against measurements", "r²SCAN": -0.31, "RPBE": -0.29, "PBEsol": -0.26}, {"member": "Ir(111), with a quarter layer of O in fcc hollows (2×2)", "note": "4f7/2 of surface Ir bonded to 9 Ir, and to C of the species; its sort is unchecked against measurements", "r²SCAN": -0.43, "RPBE": -0.41, "PBEsol": -0.41}], "agreement": {"margin": 0.1, "all methods": {"on_each_member's_sign": {"agree": 3, "disagree": 0}, "on_each_pair's_order": {"agree": 3, "disagree": 0}}, "RPBE against r²SCAN": {"on_each_member's_sign": {"agree": 3, "disagree": 0}, "on_each_pair's_order": {"agree": 3, "disagree": 0}, "mean_difference": -0.00333, "mean_absolute_difference_as_percent_of_the_mean_size": 9.4, "mean_absolute_difference_in_changes_between_members_as_percent_of_their_mean_size": 10.8}, "PBEsol against r²SCAN": {"on_each_member's_sign": {"agree": 3, "disagree": 0}, "on_each_pair's_order": {"agree": 3, "disagree": 0}, "mean_difference": 0.01, "mean_absolute_difference_as_percent_of_the_mean_size": 11.5, "mean_absolute_difference_in_changes_between_members_as_percent_of_their_mean_size": 13.8}}}]}